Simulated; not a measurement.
{"formula": "Ba2BiTaO6", "space_group": "C2/m", "property": "point defect", "of": {"defect": "N on O's site", "site": ["O", "8j", 0.0347, 0.2678, 0.3073]}, "method": {"name": "DD-RSH-CAM supercell at one k-point, with the atoms held where r²SCAN left them after a search in PBEsol, and corrected for its size", "program": "VASP 6.6.1, with our DFT code for the band gap and the permittivities, and pydefect 0.10.1 for the correction", "known_error": "Four deep acceptors' levels were 0.4 to 1.2 eV deeper than measured."}, "notes": ["Only the nearest neighbours are listed, so longer bonds may be left out.", "The remaining notes are on the crystal's structure and ground state.", "With spin–orbit coupling a gap in r²SCAN is usually too narrow, so it needn't be nearer the real one than the gap without."], "caution": "Some of these results are doubtful; see the notes after them.", "structure": {"cell": {"a": 10.462, "b": 6.046, "c": 6.11, "beta": 125.29}, "sites": [["Ba", "4i", 0.2488, 0, 0.7442], ["Bi", "2a", 0, 0, 0], ["Ta", "2d", 0, 0.5, 0.5], ["O", "4i", 0.2712, 0, 0.2073], ["O", "8j", 0.0347, 0.2678, 0.3073]], "relaxed_in": "r²SCAN", "starting_structure": "a calculated one from the Materials Project"}, "values": {"host_band_gap_eV": 4.22, "stable_charges": null, "transition_levels": [{"charges": "+1/-1", "above_valence_band_eV": null, "below_conduction_band_eV": null}]}, "ground_state": {"method": "r²SCAN", "program": "our DFT code", "energy_above_hull_meV_per_atom": 10, "magnetic_order": "none"}, "notes_on_the_results": {"notes": ["The perfect crystal gains by a distortion that a defect or a carrier set off in another calculation, so it is probably unstable at 0 K, and these numbers are for the undistorted form.", "Charges from +1 to −1 were calculated, in a supercell of 60 atoms whose images lie 10.5 Å apart. There, at one mean-value k-point, away from Γ, VASP relaxed ten defect structures with PBEsol, and then, with r²SCAN, the best at each charge that the defect held. A relaxation stops, often at its first step in the second functional, once it is predicted to gain under 4 meV more in the first or 8 meV in the second, and that gain is counted. One that runs out of steps may have up to 50 meV left. The size correction (after Kumagai and Oba) uses a static permittivity of 86 to 122 by axis. Of two sites it is on the one that is lowest at a charge of −1, by 0.07 eV in PBEsol. Its other charges were started only there, and on another site its levels may differ.", "VASP then ran DD-RSH-CAM on two of the defect's structures and on the perfect cell, with the atoms held. Those are the states that were stable in r²SCAN or might become so, and the hybrid hasn't tested any other charge. The valence-band top is the perfect cell's highest level, moved by r²SCAN's step from its k-point to the true top, and the gap of 4.2 eV is DD-RSH-CAM's by our DFT code. These values leave out spin–orbit coupling, which narrows the ground state's gap by 0.59 eV. DD-RSH-CAM's share of exact exchange falls from 100% at short range to 20% at long range, which is the inverse of the crystal's electronic permittivity, and is half way between at 0.4 Å. Where a band edge is made of d levels whose shell isn't full, DD-RSH-CAM's gap can be far too wide: by 1 to 3 eV in the monoxides from MnO to NiO (Liu et al., 2020, J. Phys.: Condens. Matter 32, 015502). In our tests it is 0.7 eV too wide in TiO₂, whose shell is empty, and in LiCoO₂, whose cobalt has no moment, it is 6.5 eV where HSE06 gives 4.2.", "As the Fermi level rises through the gap, the defect's charge seems to go from +1 to −1. (+1/−1) isn't settled: at a charge of 0, the search for a trapped hole found only one that has at most a quarter of its orbital on any one atom, and whose depth this method can't give. Such a carrier can still be a small polaron that one atom shares with its neighbours. By r²SCAN or r²SCAN+rVV10, with the self-interaction taken out, most that we examined had over two thirds of their orbital on seven atoms. Whatever that state's energy, the charges +1 and −1 cross 1.07 eV above the valence-band top and 3.15 eV below the conduction-band bottom, so the acceptor level is at least that deep. The charge of +1 may not be stable at all, since the state at a charge of 0 may lie lower.", "Counting from the valence-band top, the study from r²SCAN's energies, in HSE06's gap of 3.5 eV, has (+1/−1) unsettled at 0.76 eV. Not all of that study's levels are settled.", "At a charge of −1, it has 1 Ta at 1.92 Å, 1 Bi at 2.20 Å and 2 Ba at 2.89 Å, where O had 1 Ta at 2.00 Å, 1 Bi at 2.34 Å and 2 Ba at 2.80 to 2.83 Å. At a charge of +1, it has 1 Ta at 2.02 Å, 1 Bi at 2.13 Å and 2 Ba at 2.94 Å, where O had 1 Ta at 2.00 Å, 1 Bi at 2.34 Å and 2 Ba at 2.80 to 2.83 Å.", "The remaining notes are on the crystal's structure and ground state.", "Without spin–orbit coupling, a wide gap in r²SCAN of an oxide of Bi is typically within about 10% of the measured edge of absorption."]}, "run_times": {"this_property": ["Our DFT code, r²SCAN DFPT permittivity and Born charges with their ground state (10 atoms, 105 k-points, further k-points of its own for the field's response): 17 s on 16 vCPUs (Intel Xeon).", "Our DFT code, RPA@r²SCAN dielectric matrix at one q-point with its ground state (10 atoms, 4 k-points, 658 empty bands, 150 eV screening cutoff): 10 s on 16 vCPUs (AMD EPYC).", "Our DFT code, DD-RSH-CAM single point (10 atoms, 4×4×4 k-mesh): 36 s on 16 vCPUs (AMD EPYC).", "Our DFT code, DD-RSH-CAM's screened stand-in single point with band energies (10 atoms, 4×4×4 k-mesh, bands at 1 k-point): 47 s on 16 vCPUs (AMD EPYC).", "Our DFT code, r²SCAN single point (10 atoms, 4×4×4 k-mesh): 7 s on 4 vCPUs (AMD EPYC).", "Our DFT code, HSE06 single point with band energies (10 atoms, 4×4×4 k-mesh, bands at 1 k-point): 62 s on 16 vCPUs (AMD EPYC).", "Our DFT code, r²SCAN single point with band energies (10 atoms, 5×5×5 k-mesh, bands at 4 k-points): 13 s on 4 vCPUs (AMD EPYC).", "Our DFT code, r²SCAN DFPT Γ-point phonons, permittivity and Born charges with their ground state (10 atoms, 105 k-points, further k-points of its own for the field's response): 30 s on 16 vCPUs (AMD EPYC).", "Our DFT code, r²SCAN DFPT Γ-point phonons with their ground state (10 atoms, 7×7×7 k-mesh): 33 s on 16 vCPUs (AMD EPYC).", "pydefect, finite-size charge corrections, 15 runs: 2 s each on 4 vCPUs, summing to 30 s.", "Its runs, timed or not, include those on the perfect crystal, and the semilocal search for the defect's structures."]}}